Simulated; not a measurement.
{"material": "amorphous Si₅₁Al₄₉ oxynitride with 51% N", "family": "silicate glasses and oxynitrides", "design": {"base": "Al", "second": "Si", "second_percent": 51, "third": null, "third_percent": 0, "fourth": null, "fourth_percent": 0, "nitrogen": 51}, "nominal_atomic_percent": {"Al": 20.43, "N": 29.74, "O": 28.57, "Si": 21.26}, "method": "One cell of this glass, which learned potentials quenched from the melt and DFT then relaxed. One cell's values scatter about the glass's. Springs kept the hot anions from pairing. So fast a quench leaves more disorder than a real glass has, and the composition may really crystallise or unmix. VASP then calculated the cells in r²SCAN+rVV10 at one k-point, without spin. A cell counts as relaxed if no force is over 0.15 eV/Å. A learned potential proposes how the ions follow a strain or a field, and directions in which it slides are pinned. That can leave one cell's modulus a fifth too high. The moduli are Voigt's averages, an upper bound. Neighbours are counted within 1.32 times the cation's usual distance to its three nearest anions, and their means are over the cations. The mean bond length averages each kind of bond's median. The formation energy is from the elements' crystals and molecules, whose runs had their own cutoff and k-meshes, with no correction. The electrons' responses are plain r²SCAN's. The spectrum is of independent electrons on a finer mesh, with the empty bands raised by HSE06's shift. Tauc's line is fitted where α is 30,000 to 200,000 per cm, and no gap is given where it ends well below the cells' lowest transitions. The index is at 633 nm, from ε∞ in a finite field, with that spectrum's dispersion.", "check_against_measurements": {"summary": "Against measurements on dense films and bulk glasses of oxides and oxynitrides, this method's mean error, and its root-mean-square error in a change, were: density 1% low and 5% (45 cases); Young's modulus 18% low and 21% (29 cases); index 1% high and 3% (34 cases); dielectric constant κ 3% low and 37% (76 cases); Tauc gap 13% low and 23% (31 cases, and 1 with no value). Over amorphous materials of all sorts, they were 1% high and 2% for 50 bond lengths, and 1% high and 13% for 53 coordination numbers. No formation energy or thermal conductivity was compared.", "properties": {"density": {"bar": "met", "least_change_taken_as_resolved": "12%"}, "Young's modulus": {"bar": "missed, with an error in a change of 21% (23% among films), against a bar of 11% and 64% for predicting no change", "least_change_taken_as_resolved": "26%"}, "refractive index": {"bar": "missed, with an error in a change of 4.1% among films, against a bar of 3.5% and 19% for predicting no change", "least_change_taken_as_resolved": "7%"}, "dielectric constant κ": {"bar": "missed, with an error in a change of 37% (45% among films), against a bar of 15% and 90% for predicting no change", "least_change_taken_as_resolved": "45%"}, "Tauc gap": {"bar": "missed, with an error in a change of 23%, against a bar of 9% and 39% for predicting no change", "least_change_taken_as_resolved": "26%"}, "mean bond length": {"bar": "missed, with an error in a change of 2.7% among films, against a bar of 2% and 22% for predicting no change", "least_change_taken_as_resolved": "4%"}, "mean coordination number": {"bar": "missed, with an error in a change of 13% (15% among films), against a bar of 10% and 69% for predicting no change", "least_change_taken_as_resolved": "17%"}}}, "atoms_in_the_cell": {"Al": 20, "N": 28, "O": 28, "Si": 20}, "density_g_per_cm3": 2.931, "youngs_modulus_gpa": 177.29, "mean_coordination": 4.075, "mean_bond_length_angstrom": 1.774, "formation_energy_ev_per_atom": -2.043, "static_dielectric_constant": 7.829, "refractive_index": 1.838, "tauc_gap_ev": 4.739, "bulk_modulus_gpa": 128.378, "shear_modulus_gpa": 69.808, "electronic_dielectric_constant": 3.3, "hse06_gap_between_levels_at_gamma_ev": 3.973, "failures": [], "structure_from_the_learned_potential": {"cubic_cell_side_angstrom": 10.327, "positions_angstrom": {"Al": [[0.588, 5.653, 0.035], [9.631, 9.04, 0.986], [5.745, 5.381, 1.359], [5.981, 9.201, 4.71], [0.592, 2.441, 10.159], [6.841, 9.231, 8.003], [8.307, 3.728, 7.238], [9.428, 5.496, 5.177], [6.226, 5.353, 5.518], [9.686, 2.861, 5.012], [0.364, 0.447, 8.422], [4.015, 2.7, 1.632], [5.62, 0.044, 0.451], [7.837, 1.677, 9.199], [2.633, 0.26, 0.435], [1.065, 7.743, 4.412], [8.673, 4.466, 10.052], [7.185, 2.635, 1.62], [2.839, 2.364, 4.401], [8.2, 7.645, 6.448]], "N": [[2.43, 6.675, 3.695], [4.485, 4.908, 8.606], [0.567, 1.592, 4.229], [7.6, 0.533, 7.881], [7.797, 7.751, 8.265], [3.805, 5.447, 1.393], [9.305, 6.138, 9.801], [8.701, 0.253, 4.921], [7.524, 3.48, 8.933], [7.143, 1.653, 3.163], [10.193, 7.102, 5.781], [7.132, 9.092, 3.311], [6.614, 5.823, 10.038], [3.165, 3.271, 10.269], [2.14, 5.733, 7.002], [0.898, 5.15, 1.816], [1.85, 1.238, 9.369], [6.962, 9.047, 6.178], [5.885, 1.079, 5.579], [8.417, 3.947, 1.417], [3.14, 0.893, 5.414], [3.738, 9.89, 7.345], [9.607, 4.261, 3.883], [10.009, 4.187, 6.49], [2.835, 8.98, 9.93], [4.573, 6.138, 5.798], [0.741, 10.314, 6.627], [2.335, 8.155, 5.814]], "O": [[0.537, 9.293, 3.988], [6.401, 6.588, 2.423], [2.153, 3.72, 5.242], [1.475, 0.243, 1.742], [9.609, 1.617, 9.255], [0.657, 7.785, 0.854], [0.052, 9.538, 9.715], [4.082, 7.4, 8.139], [2.178, 5.944, 9.713], [6.798, 4.906, 7.173], [9.124, 10.32, 2.068], [0.996, 7.827, 8.267], [7.997, 8.115, 0.8], [2.437, 2.46, 2.636], [0.171, 2.52, 1.633], [4.196, 0.977, 0.937], [6.956, 1.244, 0.361], [5.521, 8.863, 1.259], [4.291, 2.06, 7.842], [4.52, 2.472, 3.586], [6.339, 3.833, 4.722], [8.258, 2.363, 6.101], [7.786, 6.247, 5.353], [4.521, 8.429, 4.288], [5.654, 3.552, 1.424], [1.936, 3.206, 7.775], [5.453, 9.518, 9.158], [0.114, 4.014, 9.738]], "Si": [[2.414, 9.896, 6.246], [3.4, 4.937, 10.06], [6.228, 4.753, 8.742], [7.915, 6.981, 9.735], [7.554, 0.64, 6.2], [3.844, 5.979, 7.37], [0.053, 0.129, 5.016], [8.057, 0.177, 3.297], [9.877, 4.116, 2.258], [1.447, 4.205, 6.616], [1.25, 7.158, 6.841], [6.704, 8.117, 2.022], [3.616, 7.252, 4.869], [3.974, 8.894, 8.683], [2.956, 2.441, 8.773], [2.394, 5.74, 2.305], [1.063, 1.537, 2.602], [4.399, 0.976, 6.584], [6.008, 2.319, 4.271], [1.283, 8.347, 9.773]]}}, "structure_relaxed_by_dft": {"cubic_cell_side_angstrom": 10.323, "positions_angstrom": {"Al": [[0.585, 5.65, 0.037], [9.627, 9.03, 0.992], [5.738, 5.384, 1.361], [5.977, 9.22, 4.715], [0.596, 2.442, 10.154], [6.842, 9.224, 8.0], [8.3, 3.73, 7.231], [9.419, 5.492, 5.171], [6.224, 5.355, 5.509], [9.688, 2.851, 5.014], [0.358, 0.441, 8.418], [4.015, 2.688, 1.633], [5.617, 0.044, 0.451], [7.841, 1.675, 9.201], [2.632, 0.253, 0.446], [1.066, 7.732, 4.412], [8.667, 4.469, 10.048], [7.173, 2.642, 1.614], [2.832, 2.358, 4.393], [8.2, 7.636, 6.441]], "N": [[2.435, 6.677, 3.696], [4.49, 4.907, 8.6], [0.576, 1.593, 4.232], [7.59, 0.538, 7.882], [7.792, 7.737, 8.257], [3.801, 5.468, 1.384], [9.303, 6.142, 9.804], [8.699, 0.263, 4.91], [7.515, 3.48, 8.929], [7.14, 1.661, 3.155], [10.177, 7.098, 5.787], [7.13, 9.097, 3.312], [6.612, 5.819, 10.037], [3.171, 3.27, 10.262], [2.137, 5.73, 6.999], [0.896, 5.153, 1.818], [1.851, 1.23, 9.367], [6.978, 9.047, 6.172], [5.88, 1.054, 5.559], [8.41, 3.946, 1.417], [3.132, 0.887, 5.407], [3.726, 9.886, 7.347], [9.607, 4.254, 3.883], [10.007, 4.187, 6.488], [2.84, 8.967, 9.935], [4.571, 6.136, 5.795], [0.732, 10.304, 6.626], [2.333, 8.151, 5.811]], "O": [[0.537, 9.279, 3.989], [6.394, 6.586, 2.434], [2.168, 3.719, 5.243], [1.481, 0.242, 1.752], [9.611, 1.619, 9.25], [0.654, 7.766, 0.859], [0.052, 9.532, 9.721], [4.084, 7.397, 8.129], [2.173, 5.937, 9.704], [6.802, 4.908, 7.164], [9.127, 10.322, 2.06], [1.006, 7.833, 8.262], [7.994, 8.113, 0.807], [2.436, 2.473, 2.627], [0.173, 2.52, 1.63], [4.195, 0.976, 0.932], [6.946, 1.247, 0.363], [5.513, 8.859, 1.259], [4.289, 2.064, 7.828], [4.518, 2.459, 3.574], [6.322, 3.823, 4.732], [8.265, 2.357, 6.105], [7.779, 6.246, 5.335], [4.52, 8.444, 4.296], [5.641, 3.557, 1.424], [1.929, 3.197, 7.772], [5.455, 9.516, 9.155], [0.111, 4.015, 9.744]], "Si": [[2.407, 9.893, 6.244], [3.4, 4.938, 10.054], [6.229, 4.756, 8.734], [7.91, 6.977, 9.73], [7.552, 0.627, 6.201], [3.843, 5.975, 7.364], [0.049, 0.126, 5.011], [8.053, 0.188, 3.286], [9.87, 4.119, 2.257], [1.447, 4.204, 6.612], [1.247, 7.154, 6.839], [6.698, 8.118, 2.029], [3.617, 7.256, 4.868], [3.974, 8.89, 8.682], [2.953, 2.436, 8.77], [2.391, 5.745, 2.304], [1.063, 1.539, 2.605], [4.391, 0.971, 6.573], [6.005, 2.309, 4.266], [1.287, 8.338, 9.775]]}}, "run_times": ["melt and quench on the learned potential PET-MAD-S 1.6 (with VASP's single points, to correct its pressure), 6 runs (96 to 103 atoms): 2,871 to 7,019 s each on 4 vCPUs (AMD EPYC, Intel Xeon).", "r²SCAN+rVV10 relaxation in VASP, 6 runs (96 to 103 atoms): 281 to 819 s each on 16 vCPUs (AMD EPYC, Intel Xeon).", "r²SCAN response to a field in VASP, 4 runs (96 to 103 atoms): 570 to 1,019 s each on 16 vCPUs (AMD EPYC, Intel Xeon).", "r²SCAN+rVV10 force constants in VASP, 4 runs (96 to 103 atoms): 394 to 610 s each on 16 vCPUs (AMD EPYC).", "r²SCAN+rVV10 elastic constants in VASP, 6 runs (96 to 103 atoms): 506 to 868 s each on 16 vCPUs (AMD EPYC, Intel Xeon).", "HSE06 levels in VASP, 4 runs (96 to 103 atoms): 110 to 136 s each on 16 vCPUs (AMD EPYC).", "r²SCAN optical spectrum in VASP, 4 runs (96 to 103 atoms): 347 to 608 s each on 16 vCPUs (AMD EPYC)."]}